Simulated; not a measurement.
{"formula": "LiYbAlF6", "space_group": "P-31c", "property": "Seebeck coefficient against doping and temperature", "of": {"carriers": "holes"}, "method": {"name": "Boltzmann equation at a constant relaxation time, on r²SCAN's bands with spin–orbit coupling", "program": "The DFT code and BoltzTraP2 26.3.1", "known_error": "In our tests on six undoped semimetals at 300 K, it had the wrong sign in four, and missed the measured coefficients by 9 to 177 μV/K. In later tests with the DFT code on ScAs and WSi₂, whose bands overlap by over 1 eV, it had the right signs, and missed their small coefficients by up to 7 μV/K. In our tests on 18 doped crystals with gaps under 1 eV in r²SCAN, it missed 76 measured coefficients by 24 μV/K in the median, and nine in ten by under 100. Our checks add no k-points between the lines that a note describes, so a value can occasionally be off by several times what they show, above all where many bands cross near an edge, as in a supercell. The valence and conduction bands come so close near the Fermi level that the interpolation may not follow them, which our checks wouldn't show. That can put the mean conductivities about 10% off, the first set's mean coefficients about 10% or 10 μV/K, whichever is more, and the other values perhaps further."}, "notes": ["Each mass is that of one parabolic band with as many holes and the same conductivity or Seebeck coefficient. Those are of the holes alone, and count the undoped crystal's own among them.", "The values without an axis are for grains of all orientations side by side.", "While one sign of carrier conducts, the coefficient depends on how the relaxation time changes with energy, and not on its length. The second set of values has scattering in proportion to the density of states, which in doped crystals missed measurements by more, nearly always falling short, and sometimes had the wrong sign. Among undoped semimetals it had the measured sign in CoSi, NbP, NbAs, TaAs and ScAs, but on r²SCAN's bands not in Fe₂VAl.", "Doping only moves the Fermi level in the static crystal's bands, which is crude at 10²¹ per cm³. Phonon drag and polarons are left out, and whether the crystal can be so doped or so heated isn't calculated.", "The remaining notes are on the crystal's structure and ground state.", "r²SCAN binds trivalent Yb too weakly, by about 0.6 eV for each Yb atom beyond its usual error, and divalent YbCl₂ by 0.4, in our tests against measurement.", "r²SCAN puts ytterbium's filled 4f states too high, so the real gap may be much wider than r²SCAN's.", "With spin–orbit coupling a gap in r²SCAN is usually too narrow, so it needn't be nearer the real one than the gap without."], "caution": "Some of these results are doubtful; see the notes after them.", "values": {"net_doping_per_cm3": [1e+18, 1e+19, 1e+20, 1e+21], "seebeck_coefficient_microvolt_per_K": {"300 K": [-37, -37, -39, -52], "600 K": [-50, -50, -51, -58], "900 K": [-59, -60, -60, -67]}, "seebeck_coefficient_with_scattering_by_density_of_states_microvolt_per_K": {"300 K": [-29, -29, -32, -51], "600 K": [-32, -32, -33, -40], "900 K": [-36, -36, -37, -44]}, "seebeck_coefficient_by_axis_microvolt_per_K": {"a": {"300 K": [-38, -38, -40, -53], "600 K": [-49, -49, -50, -57], "900 K": [-59, -59, -59, -66]}, "c": {"300 K": [-35, -35, -37, -50], "600 K": [-52, -52, -53, -58], "900 K": [-61, -61, -62, -69]}}, "conductivity_over_relaxation_time_1e18_per_ohm_m_s": {"300 K": [18, 18, 18, 15], "600 K": [28, 28, 27, 23], "900 K": [38, 38, 37, 32]}, "conductivity_over_relaxation_time_by_axis_1e18_per_ohm_m_s": {"a": {"300 K": [18, 18, 18, 15], "600 K": [28, 28, 27, 23], "900 K": [37, 37, 37, 32]}, "c": {"300 K": [18, 18, 18, 15], "600 K": [28, 28, 27, 23], "900 K": [39, 39, 38, 33]}}, "undoped_seebeck_coefficient_microvolt_per_K": {"300 K": -37, "600 K": -50, "900 K": -59}, "undoped_seebeck_coefficient_with_scattering_by_density_of_states_microvolt_per_K": {"300 K": -29, "600 K": -32, "900 K": -36}, "undoped_seebeck_coefficient_by_axis_microvolt_per_K": {"a": {"300 K": -38, "600 K": -49, "900 K": -59}, "c": {"300 K": -35, "600 K": -52, "900 K": -61}}, "undoped_conductivity_over_relaxation_time_1e18_per_ohm_m_s": {"300 K": 18, "600 K": 28, "900 K": 38}, "undoped_conductivity_over_relaxation_time_by_axis_1e18_per_ohm_m_s": {"a": {"300 K": 18, "600 K": 28, "900 K": 37}, "c": {"300 K": 18, "600 K": 28, "900 K": 39}}, "undoped_carriers_of_each_sign_per_cm3": {"300 K": 3.9e+20, "600 K": 6.1e+20, "900 K": 8.5e+20}, "fermi_level_below_the_valence_band_top_eV": {"300 K": [-0.11, -0.11, -0.1, -0.07], "600 K": [-0.21, -0.21, -0.21, -0.17], "900 K": [-0.31, -0.31, -0.3, -0.26]}, "conductivity_mass_in_electron_masses": {"300 K": [410, 410, 410, 420], "600 K": [590, 590, 590, 590], "900 K": [710, 710, 710, 710]}, "seebeck_mass_in_electron_masses": {"300 K": [41, 41, 41, 41], "600 K": [26, 26, 26, 26], "900 K": [17, 17, 17, 17]}, "overlap_of_these_bands_eV": 0.01}, "structure": {"cell": {"a": 5.019, "c": 9.845}, "sites": [["Li", "2c", "1/3", "2/3", 0.25], ["Yb", "2b", 0, 0, 0], ["Al", "2d", "2/3", "1/3", 0.25], ["F", "12i", 0.0287, 0.3797, 0.6453]], "relaxed_in": "r²SCAN", "starting_structure": "a calculated one from the Materials Project"}, "ground_state": {"method": "r²SCAN", "program": "dft", "energy_above_hull_meV_per_atom": 0, "magnetic_order": "none"}, "notes_on_the_results": {"notes": ["Those differ slightly, which adds to the error of any difference between the runs, and can by itself fail a check.", "The undoped crystal's own electrons and holes change the coefficient by 10 μV/K or more up to 10²¹ per cm³ at 300 K, up to 10²¹ at 600 K and up to 10²¹ at 900 K, and the second set's often at heavier doping and lower temperature too. Those values, of which some even have their sign reversed, hang on the overlap, and on giving electrons and holes the same relaxation time. r²SCAN can close a real gap. HSE06 gives these bands a gap of 2.28 eV.", "The holes are so heavy that they may hop rather than move in bands, which the calculation assumes.", "The bands have an overlap of 0.01 eV, against a gap of 0.25 eV without spin–orbit coupling. A narrow gap or an overlap can change much with the method, and these results with it. r²SCAN puts empty f bands too low and filled ones too high, so these results would be unreliable if the narrow f bands of Yb lay near a band edge, which this calculation doesn't tell.", "Within 0.3 eV of their top, the valence bands have maxima at M (one valley), at L (one valley, 0.01 eV lower), at A (one valley, shared by 2 bands, 0.03 eV lower), at M (one valley, 0.04 eV lower) and further off at other points. Valleys with a barrier of under 15 meV between them count as one. Where two bands cross, the interpolation can make the crossing look like a valley.", "The holes are so heavy that their band is probably the f band of Yb, so these values are unreliable.", "The sums count the calculated bands' states within 1.2 eV of the band edges, with BoltzTraP2's limit on the Fermi function's argument (fd._FD_XMAX) set to 60. For the second set, our script finds the mean squared velocity at each energy in bins of 0.005 meV, on up to eight randomly shifted k-meshes.", "BoltzTraP2 interpolated the bands from 282 k-points that symmetry leaves distinct, and misses further points near the edges by about 1 meV. The crystal's lattice planes lie up to 9.8 Å apart, so each k-point near a band edge was put on a line of 16 across the zone, at right angles to those planes. As a check, the sums were repeated with lines of half as many, and with a Fourier series that is smoother from one line to the next, and on a coarser mesh of the interpolated bands, each time with other random shifts. That changes the given tables of Seebeck coefficients and conductivities by 4% or less, with a coefficient's size taken as at least 86 μV/K and at most 500.", "The undoped values hang on the overlap, and the coefficient above all on the assumption that electrons and holes have the same relaxation time.", "No doping that was calculated gives the coefficient the carriers' own sign, so they have no power factor."]}, "run_times": {"this_property": ["r²SCAN+SOC single point with band energies, 3 runs (18 atoms, 108 k-points): from 21 s (bands at 73 k-points) to 37 s (bands at 62 k-points) on 16 vCPUs (Intel Xeon), summing to 85 s.", "r²SCAN+SOC single point with band energies (18 atoms, 108 k-points, bands at 150 k-points): 4.3 min on 16 vCPUs (Intel Xeon).", "BoltzTraP2, band interpolation and Boltzmann transport, 4 runs (18 atoms, 10 bands): from 11 s to 46 s (both of those: 282 irreducible k-points) on 4 vCPUs (Intel Xeon), summing to 85 s.", "BoltzTraP2, band interpolation and search for valleys (18 atoms, 10 bands, 138 irreducible k-points): 3 s on 4 vCPUs (AMD EPYC).", "Together these used 98 vCPU-minutes."]}}